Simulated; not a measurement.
{"formula": "LaSnGe", "space_group": "Cmcm", "property": "orbital make-up of the electronic states", "method": {"name": "r²SCAN, with Löwdin's projections of the states", "program": "our DFT code", "known_error": "In our tests on 61 crystals, our DFT code and VASP agreed within 0.05 eV on a centre and 1 point on a share nine times in ten, but another choice of orbitals often changes a share by 10 to 60% of itself, and typically moves a centre by 0.1 eV, or by 0.3 for an early metal's d and 0.7 for a metal's p."}, "notes": ["Our DFT code projects the states on free atoms' orbitals, made orthogonal by Löwdin's method, and our own script averages over energy, so counts and shares are approximate.", "A shell's centre is the mean energy of the middle 80% of its filled states, over all its element's atoms, and its marks are the means around their 10% and 90% points. Its count includes its share of the bonds, so a formally empty shell has one too.", "Energies are from the Fermi level, and states are counted down to −12 eV, or −17 for La 5d, Sn 5s, Sn 5p, Ge 4s and Ge 4p. A shell may have gaps between its marks, so its centre is a mean and needn't be a level. Weight in a distant band can pull a mark far out, and the centre too.", "Densities of states are of both spins, and are converged to about 5%, except beside narrow peaks and in dips. Those at the Fermi level are averaged over about 0.1 eV, so beside a steep edge they take in its tail.", "The rest of the states lies in shells that aren't named, such as most elements' outer s, or in no orbital, as between the atoms. Most metals' empty p shells aren't projected on, so their neighbours' counts and shares take in part of that weight.", "The d shell of La is wide enough to take in part of the neighbours' states, so its weight in the filled states and at the Fermi level can be too high.", "The f shell of La is empty in the free atom, so its count is mixed in from other states, and its weight in the filled states and at the Fermi level depends much on the projection.", "These states are calculated without spin–orbit coupling, which would split Sn 5p."], "structure": {"cell": {"a": 4.368, "b": 18.488, "c": 4.092}, "sites": [["La", "4c", 0, 0.0988, 0.25], ["Sn", "4c", 0, 0.7385, 0.25], ["Ge", "4c", 0, 0.4583, 0.25]], "relaxed_in": "r²SCAN", "starting_structure": "a calculated one from the Alexandria database"}, "values": {"filled_shells": {"La 5d": {"electrons_per_atom": 2.1, "centre_eV": -1.93, "lower_mark_eV": -7.3, "upper_mark_eV": -0.3}, "La 4f": {"electrons_per_atom": 0.1, "centre_eV": -1.35, "lower_mark_eV": -5.0, "upper_mark_eV": -0.2}, "Sn 5s": {"electrons_per_atom": 1.4, "centre_eV": -6.85, "lower_mark_eV": -9.2, "upper_mark_eV": -3.0}, "Sn 5p": {"electrons_per_atom": 2.6, "centre_eV": -2.16, "lower_mark_eV": -7.0, "upper_mark_eV": -0.3}, "Ge 4s": {"electrons_per_atom": 1.4, "centre_eV": -8.04, "lower_mark_eV": -10.1, "upper_mark_eV": -4.6}, "Ge 4p": {"electrons_per_atom": 2.7, "centre_eV": -2.21, "lower_mark_eV": -6.3, "upper_mark_eV": -0.7}}, "states_at_the_fermi_level_per_eV_per_atom": 0.46, "mean_states_per_eV_per_atom_in_ranges_from_the_fermi_level": {"−1.5 to 0 eV": 0.74, "−0.3 to 0 eV": 0.65, "0 to 0.3 eV": 0.4, "0 to 1.5 eV": 0.4}, "shares_at_the_fermi_level_percent": {"La 5d": 40, "Sn 5p": 36, "Ge 4p": 14, "La 4f": 5, "Sn 5s": 2, "Ge 4s": 1, "the rest": 3}, "states_at_the_fermi_level_per_eV_per_atom_of_its_element": {"La 5d": 0.55, "La 4f": 0.07, "Sn 5s": 0.034, "Sn 5p": 0.5, "Ge 4s": 0.008, "Ge 4p": 0.19}}, "ground_state": {"method": "r²SCAN", "program": "our DFT code", "energy_above_hull_meV_per_atom": 20, "magnetic_order": "none"}, "notes_on_the_results": {"notes": ["Within 1.5 eV of the Fermi level the density of states, per eV and atom and averaged over about 0.1 eV, is highest (0.87) at −0.35 eV. It stays above half of that from −2.58 to +0.13 eV, which reaches beyond those 1.5 eV. Within 1.5 eV of the Fermi level it is lowest (0.26) at +0.50 eV."]}, "run_times": {"this_property": ["Our DFT code, r²SCAN single point with density of states (6 atoms, 576 k-points, 16×16×16 k-mesh for the density of states): 29 s on 16 vCPUs (AMD EPYC)."]}}